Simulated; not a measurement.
{"formula": "Ba3Ca2Si2N6", "space_group": "C2/c", "property": "surface energy and band edges", "of": {"face": "(1 1 -1)", "termination": "half a plane of Ca, with N at 0.56 Å beneath it as cut"}, "method": {"name": "r²SCAN on a slab, with HSE06 for the band edges that are marked so", "program": "dft", "known_error": "In our tests on ten faces, ionisation energies were on average 0.4 eV off in HSE06 and 0.8 in r²SCAN, and up to 1.1 and 1.7 too low (MgO), and seven faces' affinities 0.3 and 0.4 eV off on average, and up to 0.9 and 1.2; the surface energy is untested."}, "notes": ["The band edges are the crystal's own, and leave out the face's states in the gap.", "The cut leaves half of one plane on each side, and a face that ends in a whole plane can have very different values.", "The cut breaks 12.0 Ba–N (2.62 to 3.32 Å) and 4.8 Ca–N (2.43 to 2.79 Å) bonds per nm², for the two new faces together.", "The slab is bare and stoichiometric. A learned potential (PET-OMat) chose its cut and starting positions, from which r²SCAN relaxed it, with its middle held. A reconstruction may have been missed.", "The remaining notes are on the crystal's structure and ground state.", "The gap in r²SCAN is typically 20 to 30% too narrow, by our tests."], "caution": "Some of these results are doubtful; see the notes after them.", "structure": {"cell": {"a": 10.06, "b": 6.833, "c": 13.288, "beta": 101.51}, "sites": [["Ba", "4e", 0, 0.0964, 0.25], ["Ba", "8f", 0.0599, 0.2373, 0.9923], ["Ca", "8f", 0.152, 0.4406, 0.7174], ["Si", "8f", 0.221, 0.3511, 0.4205], ["N", "8f", 0.0637, 0.4535, 0.3707], ["N", "8f", 0.1671, 0.1036, 0.6613], ["N", "8f", 0.2126, 0.0908, 0.4461]], "relaxed_in": "r²SCAN", "starting_structure": "a calculated one from the Materials Project", "slab": {"atoms": 78, "thickness_A": 16.2, "surface_cell": {"a": 6.08, "b": 13.67, "gamma": 90.2}}}, "values": {"surface_energy_J_per_m2": 0.76, "ionisation_energy_eV": 1.89, "electron_affinity_eV": -0.09, "ionisation_energy_hse06_eV": 2.24, "electron_affinity_hse06_eV": -0.4, "gap_at_face_eV": 0.97, "empty_surface_states_below_conduction_bottom_eV": 1.01, "tensile_surface_stress_averaged_over_directions_N_per_m": 1.3, "outer_atoms_move_out_from_slab_middle_A": {"Ca": -0.19}}, "ground_state": {"method": "r²SCAN", "program": "dft", "energy_above_hull_meV_per_atom": 0, "magnetic_order": "none"}, "notes_on_the_results": {"notes": ["The lowest of the face's empty states lies only 0.92 eV under the vacuum level, and so may reach well outside the face."]}, "run_times": {"this_property": ["The learned potential PET-OMat, first guess at the structure, which DFT may not use (26 atoms): 10 s on 4 vCPUs (Intel Xeon).", "The learned potential PET-OMat, screening and relaxations of candidate slabs, 4 runs: from 72 s (at most 128 atoms, 1 face) to 8.2 min (at most 200 atoms, 2 faces) on 16 vCPUs, summing to 20 min.", "r²SCAN relaxation in a fixed cell, 6 runs (cell with vacuum): from 14 s (26 atoms, 9 k-points, 8 steps) to 68 s (78 atoms, 8 k-points, 7 steps) on 16 vCPUs (AMD EPYC), summing to 3.8 min.", "r²SCAN single point, 8 runs: from 12 s (26 atoms, 16 k-points, cell with vacuum) to 50 s (78 atoms, 15 k-points, cell with vacuum) on 16 vCPUs (AMD EPYC), summing to 3.8 min.", "r²SCAN single point, 4 runs: from 20 s (26 atoms, 4 k-points, cell with vacuum) to 33 s (52 atoms, 2 k-points, cell with vacuum) on 4 vCPUs (AMD EPYC), summing to 1.7 min.", "r²SCAN single point with band energies, 3 runs (cell with vacuum): from 45 s (52 atoms, 16 k-points, bands at 20 k-points) to 2.0 min (78 atoms, 8 k-points, bands at 17 k-points) on 16 vCPUs (AMD EPYC), summing to 4.2 min.", "r²SCAN single point with band energies, 2 runs (26 atoms, bands at 1 k-point): 17 s (30 k-points) and 17 s (18 k-points) on 4 vCPUs (AMD EPYC).", "HSE06 single point with band energies (26 atoms, 30 k-points, bands at 2 k-points): 28 s on 16 vCPUs (AMD EPYC).", "HSE06 single point, 3 runs (cell with vacuum): from 2.9 min (26 atoms, 4 k-points) to 44 min (52 atoms, 6 k-points) on 16 vCPUs (AMD EPYC), summing to 57 min.", "Together these used 24 vCPU-hours.", "These runs were for 3 cuts of its faces together."]}}